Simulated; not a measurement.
{"formula": "C17H21NO", "space_group": "P-1", "property": "spin–orbit splittings at the band edges", "method": {"name": "r²SCAN with spin–orbit coupling", "program": "dft", "known_error": "In our tests on 11 semiconductors with no atom heavier than tellurium, r²SCAN's split-off energies were typically 5% under the measured ones (in Carrier and Wei, arXiv:cond-mat/0403409), while its gaps are usually too narrow, and its spin splittings have had only one test against measurement (Sakano et al., arXiv:1205.3005)."}, "notes": ["The bands, and so the gap, were made self-consistent with spin–orbit coupling, with no atom moved.", "The crystal has an inversion, which with time reversal keeps every level twofold, so no band's spins are split.", "Coordinates of k are in the reciprocal axes of the conventional cell.", "The remaining notes are on the crystal's structure and ground state.", "In a crystal of molecules, the gap in r²SCAN+rVV10 was typically 35 to 45% narrower than by G₀W₀ in our tests."], "values": {"r²SCAN_gap_without_the_coupling_eV": 3.44, "r²SCAN_gap_with_the_coupling_eV": 3.44, "valence_top_at": "zone-boundary point k = (0, 0.5, −0.5)", "conduction_bottom_at": "zone-boundary point k = (0, 0.5, 0)", "valence_spin_splitting_meV": 0, "valence_spin_splitting_coefficient_α_eV_Å": 0, "conduction_spin_splitting_meV": 0, "conduction_spin_splitting_coefficient_α_eV_Å": 0}, "structure": {"cell": {"a": 6.413, "b": 6.515, "c": 15.511, "alpha": 95.41, "beta": 90.57, "gamma": 98.3}, "sites": [["C", "2i", 0.0523, 0.4004, 0.3886], ["C", "2i", 0.0942, 0.7283, 0.3248], ["C", "2i", 0.0991, 0.3297, 0.7175], ["C", "2i", 0.1109, 0.1814, 0.8651], ["C", "2i", 0.1333, 0.2531, 0.4451], ["C", "2i", 0.1439, 0.6576, 0.6539], ["C", "2i", 0.1728, 0.5943, 0.3781], ["C", "2i", 0.1906, 0.392, 0.9161], ["C", "2i", 0.2105, 0.2086, 0.7756], ["C", "2i", 0.2176, 0.5224, 0.7075], ["C", "2i", 0.2341, 0.0337, 0.9098], ["C", "2i", 0.24, 0.2956, 0.1871], ["C", "2i", 0.3803, 0.6614, 0.4251], ["C", "2i", 0.4238, 0.3811, 0.8979], ["C", "2i", 0.4237, 0.3521, 0.7986], ["C", "2i", 0.4531, 0.1693, 0.929], ["C", "2i", 0.438, 0.2864, 0.239], ["H", "2i", 0.0172, 0.1145, 0.4487], ["H", "2i", 0.0595, 0.865, 0.139], ["H", "2i", 0.1331, 0.5238, 0.8899], ["H", "2i", 0.1702, 0.326, 0.5109], ["H", "2i", 0.1549, 0.3947, 0.985], ["H", "2i", 0.1103, 0.2057, 0.2178], ["H", "2i", 0.1865, 0.8784, 0.3165], ["H", "2i", 0.1595, 0.9891, 0.9697], ["H", "2i", 0.2044, 0.4527, 0.1827], ["H", "2i", 0.237, 0.8055, 0.6447], ["H", "2i", 0.2352, 0.058, 0.7435], ["H", "2i", 0.2449, 0.8909, 0.8681], ["H", "2i", 0.278, 0.2026, 0.4193], ["H", "2i", 0.2532, 0.2212, 0.1215], ["H", "2i", 0.3582, 0.6908, 0.4949], ["H", "2i", 0.4621, 0.8044, 0.4022], ["H", "2i", 0.4204, 0.8972, 0.1053], ["H", "2i", 0.4407, 0.7168, 0.2262], ["H", "2i", 0.4836, 0.5418, 0.4171], ["H", "2i", 0.4944, 0.1867, 0.998], ["H", "2i", 0.4629, 0.4899, 0.0733], ["O", "2i", 0.4587, 0.1287, 0.2744], ["N", "2i", 0.4083, 0.5448, 0.7563]], "relaxed_in": "r²SCAN+rVV10", "starting_structure": "a measured one from the Crystallography Open Database"}, "ground_state": {"method": "r²SCAN+rVV10", "program": "dft", "energy_above_hull_meV_per_atom": 106, "magnetic_order": "none"}, "notes_on_the_results": {"notes": ["Without the coupling, neither edge is a threefold level that lies clear of the other bands, so no split-off energy is given.", "The remaining notes are on the crystal's structure and ground state.", "Its volume ends 8% smaller than in the measured structure from which it began. The calculation leaves out thermal and zero-point expansion."]}, "run_times": {"this_property": ["r²SCAN single point, 2 runs (80 atoms): 16 s (16 k-points) and 41 s (72 k-points) on 16 vCPUs (Intel Xeon).", "r²SCAN single point with band energies, 3 runs (80 atoms, 16 k-points): from 18 s (bands at 30 k-points) to 44 s (bands at 81 k-points) on 16 vCPUs (Intel Xeon), summing to 97 s.", "r²SCAN+SOC single point with band energies (80 atoms, 16 k-points, with a search for the band edges over many further k-points): 40 s on 16 vCPUs (Intel Xeon).", "Together these used 52 vCPU-minutes."]}}